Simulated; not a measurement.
{"material": "amorphous Si₂₅As₅Se₇₀", "nominal_atomic_percent": {"As": 5.0, "Se": 70.0, "Si": 25.0}, "how_its_cells_were_made": "A learned potential (a NEP) cooled 6 melts of about 100 atoms (starting temperature 1200 K) at 0.7 K/ps, under 0.3 GPa, and another, PET-MAD, annealed them. VASP, in r²SCAN+rVV10 without spin, then relaxed each glass's atoms and volume at 0 K. The melts were cooled under a load, which was chosen to bring six trial glasses near their measured densities. So fast a quench leaves more disorder than a real glass has, and the composition may really crystallise or unmix.", "cell": "Number 1 of 6. One cell's values scatter about the glass's.", "atoms_in_the_cell": {"As": 4, "Se": 69, "Si": 25}, "structure": {"method": "A learned potential's quench, last relaxed in r²SCAN+rVV10 by our DFT code.", "cubic_cell_side_angstrom": 14.673, "positions_angstrom": {"As": [[7.23, 12.13, 12.66], [0.16, 3.75, 4.29], [7.51, 9.35, 6.55], [3.5, 2.84, 0.15]], "Se": [[1.36, 5.88, 4.27], [7.41, 11.77, 6.92], [14.6, 7.62, 8.99], [5.38, 7.85, 10.51], [9.18, 6.48, 2.02], [14.24, 6.19, 12.59], [11.01, 10.81, 6.77], [13.66, 8.5, 5.56], [8.23, 2.77, 14.59], [1.9, 8.36, 8.05], [10.48, 2.19, 11.43], [0.4, 3.44, 6.68], [3.73, 12.64, 9.97], [2.02, 0.87, 8.49], [7.1, 11.37, 10.33], [5.1, 2.51, 2.01], [1.86, 1.25, 1.03], [7.73, 4.78, 11.12], [3.07, 1.52, 4.91], [3.61, 8.21, 2.34], [7.36, 14.44, 11.92], [7.31, 9.0, 4.09], [3.17, 5.56, 12.08], [11.44, 5.53, 9.92], [9.12, 7.95, 10.47], [13.2, 13.77, 11.15], [14.16, 10.4, 11.4], [13.23, 11.98, 14.5], [0.54, 12.03, 8.26], [11.04, 9.59, 3.23], [2.2, 8.73, 13.49], [10.34, 5.48, 13.52], [12.18, 13.38, 2.89], [5.72, 10.82, 0.79], [11.72, 8.69, 14.5], [2.04, 13.37, 11.45], [0.88, 13.38, 3.87], [11.38, 2.25, 8.04], [14.4, 14.64, 5.54], [14.11, 3.05, 10.24], [8.63, 12.47, 3.75], [6.67, 14.67, 8.18], [12.99, 5.42, 2.1], [7.28, 14.19, 0.8], [8.27, 8.83, 13.88], [1.95, 5.61, 0.89], [3.86, 10.04, 3.85], [9.61, 1.48, 3.0], [10.52, 11.21, 11.85], [6.9, 6.17, 7.78], [13.52, 6.73, 7.07], [3.19, 6.35, 7.72], [4.54, 13.6, 2.96], [0.36, 0.97, 13.94], [9.58, 11.63, 0.82], [3.72, 12.74, 6.38], [10.14, 7.18, 5.64], [10.44, 14.28, 6.06], [13.62, 2.87, 14.01], [7.61, 1.94, 9.16], [4.85, 1.49, 13.32], [12.64, 4.7, 4.31], [5.15, 9.41, 7.08], [4.97, 11.72, 13.39], [10.92, 0.21, 14.29], [2.18, 3.4, 12.15], [2.05, 11.51, 1.01], [9.95, 13.69, 9.37], [14.61, 8.69, 1.94]], "Si": [[9.11, 0.9, 0.84], [0.22, 12.36, 10.49], [9.4, 12.23, 5.88], [11.87, 3.29, 10.02], [9.7, 5.91, 11.35], [4.04, 11.54, 2.15], [9.38, 8.09, 3.67], [2.45, 13.31, 8.19], [7.69, 13.51, 9.88], [6.32, 1.57, 0.36], [11.45, 9.04, 5.39], [1.33, 1.38, 6.38], [9.85, 7.39, 0.01], [11.42, 12.99, 0.78], [2.97, 13.94, 4.57], [7.27, 6.7, 9.99], [1.98, 9.21, 1.06], [10.21, 14.11, 3.8], [10.13, 10.17, 13.85], [0.37, 6.48, 2.32], [14.61, 3.95, 12.28], [1.66, 6.52, 13.49], [12.66, 11.86, 12.29], [9.82, 1.28, 9.42], [5.08, 7.45, 8.26]]}}, "density": {"method": "The volume that VASP's r²SCAN+rVV10 gave after the learned potential's quench.", "known_error": "It was about 4% under the measured density in 32 chalcogenide glasses and films.", "g_per_cm3": 3.39}, "thermal_conductivity": {"method": "Calculated by the harmonic theory of Allen and Feldman, in r²SCAN+rVV10 without spin, by our plane-wave PAW DFT code. That relaxed the cell's atoms again at its volume, to 0.003 eV/Å, and found its force constants by perturbation theory, at 300 eV and Γ. They were interpolated to 4×4×4 wavevectors, with the long-ranged forces of the Born charges. A mode's diffusivity sums its couplings to the others by the heat flux, and we gave that sum's delta function a Gaussian's standard deviation of 0.47 meV, which is four spacings of the lower half of the modes. The modes have Bose–Einstein statistics, and the structure is frozen at every temperature. Anharmonicity, the long free paths of sound waves, any electrons' heat and a film's interfaces are left out.", "known_error": "It usually reads low, and it failed its check on changes. For about 35 chalcogenide glasses and films at room temperature, it gave a median of about 0.75 of the measured value, and 0.6 to 1.15 for eight in ten. Most bulk selenides read about 0.7, as did Ge₂Sb₂Te₅, the best-measured film, while one laboratory's films and two Te-rich glasses mostly read high. It followed the changes among bulk Ge–Ga–Se glasses, but among like tellurides it did worse than assuming none. Other temperatures are unchecked, and many such glasses soften or crystallise below 600 K.", "at_300_k_w_per_m_k": 0.136, "along_x_y_and_z_at_300_k_w_per_m_k": [0.139, 0.125, 0.146], "by_temperature_w_per_m_k": {"100 K": 0.113, "150 K": 0.123, "200 K": 0.13, "250 K": 0.134, "300 K": 0.136, "400 K": 0.139, "500 K": 0.141, "600 K": 0.142}}, "dielectric_response": {"method": "Perturbation theory in r²SCAN+rVV10 by our DFT code, on one shifted k-point, with the ions' part from the harmonic modes at Γ. One soft mode can dominate that part in a cell.", "known_error": "These weren't checked against measurements, and defect levels in a quenched cell's gap can inflate them. In 99 chalcogenide cells the electronic constant was a median 6% above that of a method in VASP, and the static one 9%.", "electronic_dielectric_constant": 4.77, "static_dielectric_constant": 5.95, "mean_born_charges_e": {"As": 1.65, "Se": -0.9, "Si": 2.22}}, "run_times": ["r²SCAN+rVV10 relaxation, perturbation theory with a field and Allen–Feldman sums in our DFT code (98 atoms): 932 s on 16 vCPUs (AMD EPYC)."]}